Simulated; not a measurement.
{"formula": "La2WMoC3", "space_group": "Cm", "property": "Bader charges", "method": {"name": "r²SCAN, with Bader's analysis of the density", "program": "our DFT code", "known_error": "In our tests on over 100 crystals, our DFT code's and VASP's mean charges of an element differed by 0.01 e in the median, and by about 0.3 e at most, in perchlorates, where our DFT code's match a calculation with all the electrons."}, "notes": ["A Bader charge is not an oxidation state: in a salt it's usually smaller, and in an alloy it also counts how the atoms share the space.", "Our own script averages the atoms' charges, and gives any maximum of the density on a bond between two like atoms of a non-metal or metalloid to those atoms.", "Electrons between the atoms, as in an electride, count as an atom's unless the density has a maximum there.", "The values leave out spin–orbit coupling."], "values": {"mean_charges_e": {"La": 1.44, "W": 1.09, "Mo": 0.94, "C": -1.64}, "mean_basin_volumes_Å3": {"La": 20.9, "W": 17.0, "Mo": 16.4, "C": 13.5}}, "structure": {"cell": {"a": 12.508, "b": 3.462, "c": 6.012, "beta": 117.24}, "sites": [["La", "2a", 0, 0, 0], ["La", "2a", 0.2068, 0, 0.6083], ["W", "2a", 0.4409, 0, 0.4818], ["Mo", "2a", 0.7638, 0, 0.1194], ["C", "2a", 0.3506, 0, 0.0827], ["C", "2a", 0.6021, 0, 0.799], ["C", "2a", 0.8579, 0, 0.5232]], "relaxed_in": "r²SCAN", "starting_structure": "a calculated one from the Open Quantum Materials Database"}, "ground_state": {"method": "r²SCAN", "program": "our DFT code", "energy_above_hull_meV_per_atom": 21, "magnetic_order": "none"}, "run_times": {"this_property": ["Our DFT code, r²SCAN single point with Bader charges (7 atoms, 784 k-points): 17 s on 16 vCPUs (AMD EPYC)."]}}